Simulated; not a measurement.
{"formula": "Ca2ScAlSe5", "space_group": "Cmc2_1", "property": "electronic permittivity and Born charges", "method": {"name": "HSE06 perturbation theory, with the ions held, on the structure from r²SCAN", "program": "dft", "known_error": "In our tests of HSE06 on 19 crystals without moments, the electronic permittivity was typically 2% from the measured one, and at worst 35% too low."}, "notes": ["The indices and the reflectance, at normal incidence, hold well below the gap and above the vibrations, and the polarisability is by Clausius and Mossotti's relation. A single permittivity is a mean over directions, and the single index and the reflectance follow from the mean electronic permittivity. The principal indices are listed lowest first, and the birefringence is their spread.", "Tensors have x along a and y in the plane of a and b, and a Born tensor is that of the atom at its site's listed position, with a row for each direction of the field. An element's sites are numbered in the structure's order.", "The structure's stability wasn't tested in HSE06.", "The remaining notes are on the crystal's structure and ground state.", "The gap in r²SCAN is typically 20 to 30% too narrow, by our tests."], "caution": "Some of these results are doubtful; see the notes after them.", "values": {"electronic_permittivity": 6.03, "refractive_index": 2.46, "principal_refractive_indices": [2.436, 2.44, 2.489], "birefringence": 0.052, "reflectance_below_the_gap": 0.177, "electronic_polarisability_Å3_per_formula_unit": 32.6, "electronic_permittivity_tensor": [[6.19, 0, 0], [0, 5.95, 0], [0, 0, 5.94]], "born_charges_e": [{"site": "Ca1", "mean": 2.62, "tensor": [[2.37, 0, 0], [0, 2.7, 0.28], [0, 0.24, 2.8]]}, {"site": "Ca2", "mean": 2.72, "tensor": [[2.58, 0, 0], [0, 2.76, -0.33], [0, 0.09, 2.82]]}, {"site": "Sc", "mean": 3.42, "tensor": [[4.28, 0, 0], [0, 3.32, -0.21], [0, -0.21, 2.66]]}, {"site": "Al", "mean": 2.41, "tensor": [[2.61, 0, 0], [0, 2.53, 0.24], [0, 0.34, 2.09]]}, {"site": "Se1", "mean": -1.99, "tensor": [[-2.36, 0, 0], [0, -2.22, -0.06], [0, -0.05, -1.38]]}, {"site": "Se2", "mean": -2.47, "tensor": [[-3.2, 0, 0], [0, -1.61, 0.16], [0, 0.07, -2.59]]}, {"site": "Se3", "mean": -2.27, "tensor": [[-2.4, 0, 0], [0, -2.29, -0.14], [0, -0.17, -2.11]]}, {"site": "Se4", "mean": -2.37, "tensor": [[-2.05, 0, 0], [0, -2.79, -0.08], [0, -0.13, -2.28]]}, {"site": "Se5", "mean": -2.08, "tensor": [[-1.82, 0, 0], [0, -2.39, 0], [0, 0.12, -2.02]]}]}, "structure": {"cell": {"a": 3.927, "b": 17.604, "c": 12.599}, "sites": [["Ca", "4a", 0, 0.1137, 0], ["Ca", "4a", 0, 0.1291, 0.351], ["Sc", "4a", 0, 0.2094, 0.6434], ["Al", "4a", 0, 0.4393, 0.2423], ["Se", "4a", 0, 0.0474, 0.6325], ["Se", "4a", 0, 0.2888, -0.0012], ["Se", "4a", 0, 0.309, 0.2967], ["Se", "4a", 0, 0.3573, 0.6699], ["Se", "4a", 0, 0.4977, 0.9044]], "relaxed_in": "r²SCAN", "starting_structure": "a calculated one from the Alexandria database"}, "ground_state": {"method": "r²SCAN", "program": "dft", "energy_above_hull_meV_per_atom": 34, "magnetic_order": "none"}, "notes_on_the_results": {"notes": ["Those differ slightly, which adds to the error of any difference between the runs, and can by itself fail a check.", "The field's k-mesh was a little too coarse. So HSE06's response is corrected by two thirds of the change that r²SCAN shows from that mesh to a converged one, since HSE06's electronic permittivity changed by about that share in our tests. Uncorrected, the mean electronic permittivity is 5.85."]}, "run_times": {"this_property": ["HSE06 single point (18 atoms, 10 k-points): 47 s on 16 vCPUs (Intel Xeon).", "HSE06 DFPT permittivity and Born charges with their ground state (18 atoms, 10 k-points): 18 min on 16 vCPUs (Intel Xeon).", "r²SCAN DFPT permittivity and Born charges with their ground state (18 atoms, 10 k-points): 44 s on 16 vCPUs (AMD EPYC).", "r²SCAN DFPT permittivity and Born charges with their ground state (18 atoms, 40 k-points, further k-points of its own for the field's response): 52 s on 16 vCPUs (AMD EPYC).", "Together these used 5.5 vCPU-hours."]}}